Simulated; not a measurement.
{"material": "amorphous SiO₂/largely crystalline HfO₂ with an oxide layer of 75% Ge and 25% Ta", "family": "dipole layers between amorphous silica and largely crystalline hafnia", "design": {"dopant": "Ta", "codopant": "Ge", "share": 75}, "added_cations_1e14_per_cm2": {"Ge": 5.44, "Ta": 1.81}, "method": "Learned potentials made this structure. NEP89 quenched the two films, and PET-MAD relaxed them, and then, with every mass set to 25 u, melted the middle of the stack at 5000 K, held it at 3200 K for 4.5 ps, cooled it to 1400 K in 9 ps and then to 100 K, and relaxed it. r²SCAN at 500 eV (PAW, Γ point, dipole correction) then relaxed it for up to 12 steps, towards 0.12 eV/Å. Atoms tagged 0 stayed where the potentials put them, and those tagged 2 moved as one body. The undoped stacks' and crystalline oxides' values were calculated beforehand in the DFT code, with the same PAW files. A threshold shift is the vacuum step of a blank, which is the same stack with a layer of HfO₂, less this stack's.", "check_against_measurements": "This method missed its check: for six elements, differences between mean shifts were 0.32 V off, where 0.25 was allowed and predicting no change gives 0.44. That supports a large change's direction, and not its size. The other quantities are unchecked. No measured shift was compared for Ge.", "limits": "There is no silicon channel, gate metal or fixed charge, and the layer was put at the interface by hand. The potentials have no explicit long-range electrostatics. PET-MAD's energies favour large dipoles more than r²SCAN's do, so it probably exaggerates differences between layers. The slab's free faces can set its gap. The melt's height is fixed by an assumed volume for each oxide, which the added thickness mostly repeats.", "note": "This is one small glass. Its step scatters from glass to glass by 0.6 to 1.2 V, depending on the layer, so only the mean of many is a prediction. A state's shares are as the DFT code divides it among the atoms, and another division would give other shares.", "zero_of_the_shifts": "The blank only adds HfO₂ to HfO₂, which should shift nothing, yet its vacuum step lies 0.26 ± 0.05 V from that of the stack with no layer, for an unknown cause. So the zero of these shifts is unsure by about that much, and those from the blank were mostly more negative than the measured ones. This layer's mean shift is negative from the blank and positive from the stack with no layer, so the calculation doesn't show which way it moves a threshold.", "threshold_shift_of_all_cells_V": {"mean": -0.209, "standard_error": 0.072, "cells": 126, "mean_from_the_stack_with_no_layer": 0.06}, "r2SCAN": {"vacuum_step_hafnia_less_silica_eV": 1.198, "slab_gap_eV": 2.088, "highest_filled_state_shares": {"O": 0.96, "Si": 0.0, "Hf": 0.04, "Ge": 0.0, "Ta": 0.0}, "lowest_empty_state_shares": {"O": 0.49, "Si": 0.05, "Hf": 0.02, "Ge": 0.2, "Ta": 0.24}, "threshold_shift_V": -3.197, "largest_force_left_eV_per_angstrom": 0.223, "dopants": {"Ge": {"effective_coordination_number": 3.96, "oxygen_bond_angstrom": 1.75, "share_of_its_oxygens_on_Si": 0.3, "share_of_its_oxygens_on_Hf": 0.52}, "Ta": {"effective_coordination_number": 4.86, "oxygen_bond_angstrom": 1.922, "share_of_its_oxygens_on_Si": 0.2, "share_of_its_oxygens_on_Hf": 0.4}}, "Si_O_Si_bridges": 43, "oxygens_on_one_Si": 10, "O_O_bonds": 0}, "HSE06_on_that_structure": {"vacuum_step_hafnia_less_silica_eV": 1.263, "slab_gap_eV": 3.094}, "structure_from_the_learned_potentials": {"cell_angstrom": [10.5, 10.5, 29.0], "elements": "O O O O Si O O Si O O O Si O O Si O O Si O O O O O O O O O O Si O Si O Si O O Si O Si O O O O Si O Si O O Si O O Si Si Si O O Si O O O O O Si Si O Si Si O Si Si Si O O O O O O O O O O O Hf Hf O Hf Hf O O O O O O O O O O O O O Hf O Hf O Hf O O O Hf O O O O Hf O O O O O Hf O Hf O Hf Hf Hf Hf Hf Hf Hf Hf O O O Hf Hf O O Hf O O O Hf O Hf O Ge Ta O O O O O O O O O O Ge O Ta O O O Ge Ge O Ge Ge O", "tags": "1011110101001111001100110100100110001000100101010101011100000001010010011121111122212121112221212222221212111222111122121121111121221222222211121111111111111111111111111", "positions_angstrom": [[1.383, 2.23, 9.532], [8.316, 8.392, 5.35], [4.317, 5.56, 12.143], [1.064, 1.441, 11.886], [1.716, 2.693, 11.043], [8.897, 7.517, 12.093], [6.318, 6.711, 5.171], [4.904, 2.574, 11.36], [1.421, 1.264, 5.425], [5.065, 1.624, 12.683], [6.534, 1.057, 5.85], [5.37, 5.598, 5.863], [4.001, 9.857, 10.059], [4.534, 5.316, 9.57], [7.772, 0.263, 11.2], [1.189, 4.153, 11.542], [9.181, 1.003, 5.492], [1.27, 0.757, 8.722], [7.579, 1.831, 11.433], [6.657, 10.4, 10.082], [0.269, 9.429, 5.626], [5.67, 9.144, 5.658], [5.04, 7.606, 10.807], [3.175, 7.453, 9.026], [2.613, 5.385, 7.466], [6.075, 3.757, 11.26], [7.86, 4.992, 8.028], [8.038, 2.604, 7.208], [5.318, 5.999, 10.861], [3.978, 0.631, 5.626], [2.709, 4.539, 6.082], [9.417, 6.236, 9.874], [3.674, 8.312, 10.342], [3.137, 3.019, 6.379], [5.168, 0.045, 7.924], [8.206, 8.943, 8.25], [1.149, 10.143, 9.878], [0.126, 0.5, 6.009], [1.202, 4.577, 5.49], [2.591, 0.856, 7.795], [3.314, 3.081, 11.465], [9.595, 8.329, 7.672], [6.825, 8.054, 5.933], [6.971, 6.093, 10.842], [2.78, 1.459, 6.294], [4.902, 1.778, 9.966], [8.992, 4.563, 5.688], [8.291, 7.082, 10.662], [10.44, 6.802, 5.698], [6.762, 7.557, 13.764], [10.389, 5.257, 6.17], [0.366, 0.084, 11.244], [3.793, 6.082, 8.307], [9.344, 0.196, 10.763], [8.771, 3.796, 10.05], [8.437, 2.939, 14.135], [3.939, 5.173, 5.194], [8.042, 10.459, 7.685], [7.034, 8.044, 7.562], [0.086, 0.824, 7.621], [4.993, 6.322, 7.264], [9.786, 8.22, 6.056], [7.77, 4.099, 6.678], [8.137, 8.466, 9.805], [9.235, 4.966, 8.897], [5.203, 0.26, 9.495], [6.305, 4.276, 6.02], [5.329, 0.082, 6.3], [7.764, 3.421, 11.285], [7.97, 1.132, 6.573], [10.423, 5.112, 7.805], [1.661, 9.038, 14.66], [4.646, 9.491, 17.57], [9.574, 6.412, 15.347], [5.665, 6.939, 23.774], [1.933, 4.918, 19.223], [4.241, 10.292, 20.071], [2.539, 2.236, 17.856], [10.369, 10.248, 16.508], [4.401, 3.467, 20.033], [8.428, 1.688, 22.012], [1.708, 8.685, 23.401], [4.294, 10.436, 22.301], [6.797, 9.604, 18.956], [9.541, 3.438, 22.301], [8.044, 5.08, 19.72], [5.706, 5.182, 21.818], [8.925, 3.755, 15.415], [2.212, 9.726, 17.7], [6.57, 4.017, 18.269], [8.107, 6.934, 23.827], [2.855, 10.436, 23.825], [3.179, 5.186, 22.013], [7.275, 3.456, 20.569], [0.414, 6.938, 23.773], [9.644, 3.827, 20.154], [5.665, 3.435, 23.776], [0.457, 8.684, 21.816], [2.856, 3.435, 23.829], [1.707, 5.185, 23.401], [8.106, 10.435, 23.825], [6.96, 8.684, 23.402], [0.892, 4.236, 16.574], [1.708, 1.683, 23.401], [1.628, 1.612, 15.06], [0.456, 5.186, 21.814], [9.476, 10.182, 19.565], [8.431, 8.372, 19.528], [4.167, 6.838, 20.284], [3.178, 1.687, 22.012], [8.43, 8.685, 22.012], [8.427, 5.187, 22.011], [5.98, 2.38, 19.748], [4.459, 2.626, 15.388], [9.15, 8.113, 17.759], [1.558, 6.597, 13.132], [8.106, 3.437, 23.828], [5.706, 1.678, 21.819], [10.253, 8.088, 16.206], [0.455, 1.677, 21.817], [2.51, 3.096, 16.069], [6.811, 7.023, 19.409], [6.958, 1.684, 23.403], [3.77, 5.246, 19.088], [0.248, 0.343, 14.628], [0.429, 3.755, 18.72], [3.46, 0.529, 18.398], [5.771, 4.004, 16.482], [4.293, 3.437, 22.305], [5.176, 8.309, 19.389], [2.856, 6.935, 23.826], [5.706, 8.683, 21.818], [10.408, 1.969, 18.133], [9.544, 10.436, 22.3], [6.958, 5.185, 23.403], [3.178, 8.686, 22.011], [0.415, 3.438, 23.77], [4.293, 6.938, 22.302], [5.666, 10.437, 23.774], [0.414, 10.436, 23.773], [6.778, 8.516, 16.361], [3.068, 8.175, 16.701], [9.345, 4.94, 17.935], [9.544, 6.936, 22.299], [6.857, 2.768, 14.659], [5.498, 1.655, 14.372], [2.538, 5.06, 12.627], [6.218, 5.718, 15.746], [8.384, 3.818, 12.748], [0.477, 9.59, 12.524], [5.434, 1.395, 17.911], [2.611, 4.231, 14.185], [9.312, 9.028, 14.514], [3.969, 4.447, 17.124], [2.658, 8.379, 11.602], [5.85, 0.218, 15.222], [9.276, 1.563, 14.029], [8.143, 8.502, 13.338], [4.255, 7.774, 15.106], [6.432, 10.262, 17.086], [8.052, 0.713, 17.249], [4.151, 7.06, 17.943], [1.396, 7.179, 16.728], [9.822, 4.978, 16.231], [5.935, 7.385, 15.294], [7.508, 9.946, 12.55], [1.708, 8.344, 13.052], [9.645, 0.469, 18.014], [9.265, 6.718, 20.207]]}, "structure_after_r2SCAN": {"cell_angstrom": [10.5, 10.5, 29.0], "elements": "O O O O Si O O Si O O O Si O O Si O O Si O O O O O O O O O O Si O Si O Si O O Si O Si O O O O Si O Si O O Si O O Si Si Si O O Si O O O O O Si Si O Si Si O Si Si Si O O O O O O O O O O O Hf Hf O Hf Hf O O O O O O O O O O O O O Hf O Hf O Hf O O O Hf O O O O Hf O O O O O Hf O Hf O Hf Hf Hf Hf Hf Hf Hf Hf O O O Hf Hf O O Hf O O O Hf O Hf O Ge Ta O O O O O O O O O O Ge O Ta O O O Ge Ge O Ge Ge O", "tags": "1011110101001111001100110100100110001000100101010101011100000001010010011121111122212121112221212222221212111222111122121121111121221222222211121111111111111111111111111", "positions_angstrom": [[1.373, 2.244, 9.469], [8.316, 8.392, 5.35], [4.322, 5.568, 12.104], [1.03, 1.462, 11.807], [1.702, 2.702, 10.983], [8.907, 7.484, 12.054], [6.318, 6.711, 5.171], [4.886, 2.543, 11.269], [1.421, 1.264, 5.425], [5.044, 1.459, 12.468], [6.534, 1.057, 5.85], [5.37, 5.598, 5.863], [3.997, 9.866, 10.057], [4.528, 5.305, 9.55], [7.797, 0.268, 11.151], [1.182, 4.175, 11.408], [9.181, 1.003, 5.492], [1.27, 0.757, 8.722], [7.607, 1.837, 11.347], [6.641, 10.397, 10.074], [0.269, 9.429, 5.626], [5.67, 9.144, 5.658], [5.065, 7.605, 10.743], [3.177, 7.457, 9.011], [2.613, 5.385, 7.466], [6.056, 3.727, 11.206], [7.86, 4.992, 8.028], [8.038, 2.604, 7.208], [5.318, 5.997, 10.845], [3.978, 0.631, 5.626], [2.709, 4.539, 6.082], [9.421, 6.252, 9.836], [3.684, 8.315, 10.335], [3.137, 3.019, 6.379], [5.168, 0.045, 7.924], [8.206, 8.943, 8.25], [1.173, 10.132, 9.858], [0.126, 0.5, 6.009], [1.202, 4.577, 5.49], [2.591, 0.856, 7.795], [3.305, 3.07, 11.392], [9.595, 8.329, 7.672], [6.825, 8.054, 5.933], [6.972, 6.063, 10.786], [2.78, 1.459, 6.294], [4.887, 1.811, 9.837], [8.992, 4.563, 5.688], [8.285, 7.067, 10.639], [10.44, 6.802, 5.698], [6.592, 7.613, 13.446], [10.389, 5.257, 6.17], [0.361, 0.089, 11.205], [3.793, 6.082, 8.307], [9.355, 0.192, 10.661], [8.785, 3.796, 10.02], [8.303, 2.889, 14.052], [3.939, 5.173, 5.194], [8.042, 10.459, 7.685], [7.034, 8.044, 7.562], [0.086, 0.824, 7.621], [4.993, 6.322, 7.264], [9.786, 8.22, 6.056], [7.77, 4.099, 6.678], [8.118, 8.46, 9.795], [9.235, 4.966, 8.897], [5.194, 0.267, 9.489], [6.305, 4.276, 6.02], [5.329, 0.082, 6.3], [7.749, 3.427, 11.242], [7.97, 1.132, 6.573], [10.423, 5.112, 7.805], [1.54, 8.882, 14.631], [4.484, 9.178, 17.245], [9.485, 6.321, 15.229], [5.403, 6.491, 23.49], [1.99, 4.417, 18.896], [4.123, 9.98, 19.787], [2.532, 1.773, 17.445], [10.273, 10.15, 16.431], [4.236, 2.934, 19.742], [8.166, 1.239, 21.727], [1.446, 8.236, 23.116], [4.032, 9.987, 22.017], [6.643, 9.298, 18.727], [9.279, 2.989, 22.017], [7.741, 4.736, 19.441], [5.444, 4.734, 21.534], [8.557, 3.752, 15.371], [1.986, 9.181, 17.491], [6.18, 4.33, 17.94], [7.845, 6.485, 23.542], [2.593, 9.987, 23.54], [2.917, 4.738, 21.728], [7.004, 2.907, 19.896], [0.152, 6.489, 23.488], [9.327, 3.464, 19.904], [5.403, 2.987, 23.492], [0.195, 8.235, 21.531], [2.593, 2.987, 23.544], [1.445, 4.737, 23.116], [7.844, 9.986, 23.54], [6.698, 8.236, 23.117], [0.653, 3.898, 16.377], [1.446, 1.235, 23.116], [1.569, 1.432, 14.752], [0.194, 4.738, 21.53], [9.256, 9.935, 19.472], [8.317, 8.049, 19.347], [3.991, 6.428, 19.977], [2.916, 1.238, 21.728], [8.168, 8.236, 21.727], [8.165, 4.738, 21.726], [5.688, 1.647, 19.581], [4.34, 2.416, 15.123], [9.158, 7.925, 17.615], [1.45, 6.552, 12.954], [7.844, 2.988, 23.544], [5.444, 1.229, 21.534], [10.322, 7.937, 16.108], [0.193, 1.228, 21.532], [2.385, 2.889, 15.874], [6.676, 6.762, 19.249], [6.696, 1.235, 23.118], [3.859, 4.784, 18.798], [0.101, 0.243, 14.565], [0.231, 3.581, 18.606], [3.224, 0.061, 18.093], [5.649, 3.923, 16.131], [4.031, 2.988, 22.02], [5.039, 7.928, 19.183], [2.593, 6.486, 23.542], [5.444, 8.235, 21.534], [10.432, 1.701, 18.125], [9.282, 9.988, 22.015], [6.696, 4.737, 23.118], [2.916, 8.237, 21.727], [0.153, 2.989, 23.486], [4.031, 6.489, 22.017], [5.404, 9.988, 23.49], [0.152, 9.987, 23.488], [6.639, 8.235, 16.126], [3.007, 7.728, 16.481], [9.176, 4.764, 17.78], [9.282, 6.488, 22.015], [6.716, 2.604, 14.408], [5.405, 1.427, 14.189], [2.518, 5.052, 12.535], [5.984, 5.529, 15.148], [8.35, 3.825, 12.694], [0.47, 9.586, 12.471], [5.262, 1.016, 17.638], [2.528, 4.188, 14.06], [9.254, 8.912, 14.462], [3.8, 4.223, 16.754], [2.682, 8.369, 11.598], [5.838, -0.018, 14.983], [9.218, 1.568, 13.967], [8.095, 8.452, 13.275], [4.075, 7.585, 14.758], [6.327, 9.993, 16.893], [7.924, 0.51, 17.14], [4.196, 6.694, 17.654], [1.336, 6.732, 16.45], [9.692, 4.861, 16.096], [5.771, 7.245, 14.952], [7.605, 9.97, 12.511], [1.657, 8.286, 13.0], [9.498, 0.292, 17.96], [9.066, 6.335, 19.939]]}, "run_times": ["melt and quench of 2 cells with the learned potential PET-MAD, 64 runs (169 atoms): 2,138 to 6,758 s each on 4 vCPUs (AMD EPYC, Intel Xeon).", "r²SCAN relaxation, 127 runs (169 atoms): 109 to 902 s each on 16 vCPUs (AMD EPYC, Intel Xeon).", "HSE06 single point, 4 runs (169 atoms): 449 to 876 s each on 16 vCPUs (AMD EPYC, Intel Xeon)."]}